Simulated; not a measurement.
{"formula": "BeCl2", "space_group": "Ibam", "property": "relaxed structure and ground state", "method": {"name": "LDA", "program": "dft", "in_general": "The crystal is relaxed with density functional theory in a plane-wave PAW code, using LDA, the local density approximation, with spin. DFT starts from a learned potential's guess (PET-MAD or PET-OMat) where that lies near the starting structure, and from the starting structure too where the guess goes far. A few collinear magnetic orders are tried wherever a moment survives, and the relaxation keeps the starting symmetry unless such an order lowers it. All this is at 0 K, for perfectly ordered crystals, without zero-point energy, spin–orbit coupling, a Hubbard U or long-range dispersion forces.", "caveats": ["Its PAW files were made for PBE, and in tests two programs' LDA formation energies typically differed by 0.01 eV per atom, and by 0.02 in oxides."]}, "structure": {"cell": {"a": 5.03, "b": 9.402, "c": 5.127}, "sites": [["Be", "4a", 0, 0, 0.25], ["Cl", "8j", 0.2166, 0.116, 0]], "relaxed_in": "LDA", "starting_structure": "a measured one from the Crystallography Open Database", "before_relaxation": {"space_group": "Ibam", "cell": {"a": 5.285, "b": 9.807, "c": 5.227}, "sites": [["Be", "4a", 0, 0, 0.25], ["Cl", "8j", 0.207, 0.1117, 0]]}}, "values": {"volume_Å3_per_atom": 20.2, "density_g_per_cm3": 2.19, "formation_energy_eV_per_atom": -1.605, "band_gap_eV": 5.96, "least_direct_gap_eV": 6.15, "magnetic_order": "none"}, "measured": ["Measured at an unlisted temperature: a = 5.285 Å, b = 9.807 Å and c = 5.227 Å (Zhurnal Neorganicheskoi Khimii 45, 1619, 2000; COD 1526848). The relaxed volume is 10.5% smaller. In the measured cell, the relaxed fractional coordinates put every atom within 0.07 Å of its measured place."], "notes_on_the_results": {"notes": ["Relaxed BeCl₂: space group Ibam, 6 atoms in the primitive cell, 20.20 Å³ per atom, 2.19 g/cm³", "Neighbours: Be has 4 Cl at 2.00 Å [BeCl₄ tetrahedron, angles 101 to 114°]. Cl has 2 Be at 2.00 Å (79° apart). The shortest Be–Be distance is 2.56 Å.", "The strongest bonds, judged by their lengths, form chains, and the shortest contact between those is Cl–Cl at 3.56 Å.", "Formation energy: −1.605 eV per atom, from hcp Be (space group P6_3/mmc) and Cl₂ molecules.", "Magnetism: no moments survive from a start with parallel spins.", "Band gap (LDA): 5.96 eV, indirect, from a point near k = (0.54, 0, 0) to Γ. The least direct gap is 6.15 eV, at Γ. Here k is in the reciprocal axes of the conventional cell."]}, "run_times": {"this_calculation": ["LDA single point (6 atoms, 72 k-points, spin-polarised): 8 s on 4 vCPUs (Intel Xeon).", "LDA relaxation, 2 runs (6 atoms): 7 s (320 k-points, 2 steps) and 9 s (72 k-points, 8 steps) on 4 vCPUs (AMD EPYC).", "LDA single point with band energies, 2 runs (6 atoms, 75 k-points): 4 s (bands at 11 k-points) and 6 s (bands at 96 k-points) on 4 vCPUs (AMD EPYC).", "Together these used 2.3 vCPU-minutes."]}}